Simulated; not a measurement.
{"material": "NiAl(110) on Ti₅Si₃(10−10) (Mn₅Si₃ structure)", "family": "metal films on silicides and a germanide", "design": {"metal": "NiAl(110)", "substrate": "Ti5Si3(10-10)"}, "interface": "NiAl(110) on Ti₅Si₃(10−10) (Mn₅Si₃ structure)", "metal_structure": "caesium chloride", "model": "A clean film on a clean face, at 0 K. It is strained to a common cell with at least six of its atoms to a layer, and never to a smaller one or a multiple of that, even where the two lattices match, so it usually meets the face at many different sites. The work of adhesion is the work to part them, or twice the metal's surface energy if that is less. The contact angle follows from it by the Young–Dupré equation.", "method": "r²SCAN+rVV10 with PAW at 450 eV, in the DFT code. The learned potential PET-MAD searched for the face's reconstruction and the film's placing, and DFT relaxed the lowest that it found, with the ceramic's lower half held and the film's outer layers rigid. There is no dipole correction. Each material's crystal and surface energy, and an insulator's band edges, were calculated once beforehand, and aren't among this design's timed runs.", "check_against_measurements": {"summary": "No measurement of wetting was found for these crystals, so the values are unchecked. On insulating oxides and halides, the same method's changes were 0.73 J/m² off, against 0.84 for predicting none.", "properties": {}}, "known_limit": "The work to part is the strained film's, while the metal's surface energy is the unstrained one. The contact angle, the cap on the work of adhesion and any interface energy therefore mix the two, and may be biased where the strain changes the film's area by over 5%, as it does in this cell. The size of that bias wasn't calculated.", "warnings": ["The film is perfectly ordered, and none of its elements is let gather at a face. Its contact angle is only formal."], "work_of_adhesion_J_per_m2": 4.0, "work_to_part_J_per_m2": 4.12, "work_to_part_before_sides_relax_J_per_m2": 4.33, "work_to_part_by_PET_MAD_J_per_m2": 3.54, "given_back_as_sides_relax_J_per_m2": {"film": 0.16, "ceramic": 0.06}, "contact_angle_degrees": 0, "metal_surface_energy_J_per_m2": 2.0, "ceramic_surface_energy_mean_of_both_faces_J_per_m2": 2.5, "first_layer_above_highest_ceramic_atom_angstrom": 1.73, "first_layer_to_nearest_ceramic_atom": {"Al–Si": {"least_angstrom": 2.62, "mean_angstrom": 2.78, "film_atoms": 3, "film_atoms_near_the_least": 3, "near_means_within_angstrom": 0.35}, "Al–Ti": {"least_angstrom": 2.71, "mean_angstrom": 2.79, "film_atoms": 3, "film_atoms_near_the_least": 3, "near_means_within_angstrom": 0.35}, "Ni–Si": {"least_angstrom": 2.26, "mean_angstrom": 2.31, "film_atoms": 3, "film_atoms_near_the_least": 3, "near_means_within_angstrom": 0.35}, "Ni–Ti": {"least_angstrom": 2.61, "mean_angstrom": 2.72, "film_atoms": 3, "film_atoms_near_the_least": 3, "near_means_within_angstrom": 0.35}}, "in_the_top_angstrom_of_a_cell_of_the_bare_face": "2 Si and 4 Ti", "area_angstrom2": 37.9, "film_principal_strains": [0.0619, 0.0306], "angle_as_laid_between_film_shortest_in_plane_bond_and_face_shortest_repeat_degrees": 0.0, "k_mesh": [5, 4, 1], "crystals": ["Ti₅Si₃ is indexed in P63/mcm, with a = 7.432 Å, c = 5.100 Å, as DFT relaxed it. It started from the Crystallography Open Database's entry 1541130, which PET-MAD relaxed first.", "NiAl is indexed in Pm-3m, with a = 2.857 Å, as DFT relaxed it. It started from the Crystallography Open Database's entry 9008802, which PET-MAD relaxed first."], "structure_relaxed_by_PET_MAD": {"cell_angstrom": [[0.0, 5.1, 0.0], [-7.432, 0.0, 0.0], [0.0, 0.0, 30.198]], "elements": ["Si", "Si", "Ti", "Ti", "Ti", "Ti", "Si", "Ti", "Ti", "Si", "Ti", "Ti", "Ti", "Ti", "Si", "Si", "Si", "Si", "Ti", "Ti", "Ti", "Ti", "Si", "Ti", "Ti", "Si", "Ti", "Ti", "Ti", "Ti", "Si", "Si", "Al", "Al", "Al", "Ni", "Ni", "Ni", "Al", "Al", "Al", "Ni", "Ni", "Ni", "Al", "Al", "Al", "Ni", "Ni", "Ni", "Al", "Al", "Al", "Ni", "Ni", "Ni"], "positions_angstrom": [[-5.969, 1.273, 5.5], [-1.464, 3.825, 5.5], [-3.716, 5.099, 5.896], [-3.718, 2.549, 5.88], [-6.492, 3.821, 6.388], [-0.942, 1.277, 6.388], [-4.537, 3.82, 8.013], [-5.578, 1.273, 8.05], [-1.857, 3.827, 8.05], [-2.897, 1.278, 8.013], [-0.925, 1.276, 9.636], [-6.508, 3.825, 9.636], [-3.716, 5.1, 10.157], [-3.716, 2.55, 10.16], [-1.457, 3.825, 10.553], [-5.974, 1.275, 10.553], [-2.262, 1.272, 11.94], [-5.171, 3.831, 11.941], [-0.001, -0.0, 12.341], [0.001, 2.55, 12.318], [-2.787, 3.818, 12.858], [-4.643, 1.281, 12.859], [-0.802, 3.786, 14.469], [-1.906, 1.25, 14.481], [-5.525, 3.844, 14.483], [-6.627, 1.308, 14.47], [-4.712, 1.338, 16.17], [-2.721, 3.76, 16.169], [-0.002, 5.094, 16.544], [0.0, 2.545, 16.654], [-5.135, 3.941, 16.987], [-2.296, 1.159, 16.984], [-1.312, 4.158, 18.727], [1.315, 6.012, 18.726], [-3.72, 7.642, 18.706], [-1.084, 6.72, 18.849], [1.091, 3.446, 18.848], [-3.711, 5.094, 18.57], [-2.494, 5.907, 20.703], [0.001, 7.633, 20.787], [-4.934, 4.261, 20.704], [0.002, 5.083, 20.72], [-4.909, 6.805, 20.692], [-2.519, 3.362, 20.693], [-1.237, 4.231, 22.677], [1.24, 5.931, 22.677], [-3.714, 7.631, 22.677], [-1.237, 6.781, 22.677], [1.24, 3.381, 22.677], [-3.714, 5.081, 22.677], [-2.476, 5.931, 24.698], [0.002, 7.631, 24.698], [-4.953, 4.231, 24.698], [0.002, 5.081, 24.698], [-4.953, 6.781, 24.698], [-2.476, 3.381, 24.698]]}, "structure_relaxed_by_DFT": {"cell_angstrom": [[0.0, 5.1, 0.0], [-7.432, 0.0, 0.0], [0.0, 0.0, 30.198]], "elements": ["Si", "Si", "Ti", "Ti", "Ti", "Ti", "Si", "Ti", "Ti", "Si", "Ti", "Ti", "Ti", "Ti", "Si", "Si", "Si", "Si", "Ti", "Ti", "Ti", "Ti", "Si", "Ti", "Ti", "Si", "Ti", "Ti", "Ti", "Ti", "Si", "Si", "Al", "Al", "Al", "Ni", "Ni", "Ni", "Al", "Al", "Al", "Ni", "Ni", "Ni", "Al", "Al", "Al", "Ni", "Ni", "Ni", "Al", "Al", "Al", "Ni", "Ni", "Ni"], "positions_angstrom": [[-5.969, 1.273, 5.5], [-1.464, 3.825, 5.5], [-3.716, 5.099, 5.896], [-3.718, 2.549, 5.88], [-6.492, 3.821, 6.388], [-0.942, 1.277, 6.388], [-4.537, 3.82, 8.013], [-5.578, 1.273, 8.05], [-1.857, 3.827, 8.05], [-2.897, 1.278, 8.013], [-0.925, 1.276, 9.636], [-6.508, 3.825, 9.636], [-3.716, 5.1, 10.157], [-3.716, 2.55, 10.16], [-1.457, 3.825, 10.553], [-5.974, 1.275, 10.553], [-2.262, 1.268, 11.944], [-5.171, 3.829, 11.944], [-0.001, -0.002, 12.34], [-0.001, 2.548, 12.311], [-2.79, 3.82, 12.849], [-4.643, 1.278, 12.85], [-0.812, 3.773, 14.453], [-1.894, 1.247, 14.474], [-5.54, 3.845, 14.475], [-6.621, 1.32, 14.453], [-4.713, 1.342, 16.141], [-2.723, 3.748, 16.137], [-0.001, 5.094, 16.513], [-0.002, 2.544, 16.616], [-5.134, 3.95, 16.966], [-2.3, 1.14, 16.964], [-1.318, 4.166, 18.689], [1.317, 6.013, 18.69], [-3.716, 7.642, 18.668], [-1.085, 6.718, 18.81], [1.083, 3.459, 18.808], [-3.714, 5.094, 18.539], [-2.496, 5.911, 20.652], [0.001, 7.637, 20.734], [-4.933, 4.264, 20.651], [0.001, 5.087, 20.666], [-4.917, 6.811, 20.646], [-2.512, 3.364, 20.647], [-1.236, 4.236, 22.611], [1.241, 5.936, 22.611], [-3.713, 7.636, 22.611], [-1.236, 6.786, 22.611], [1.241, 3.386, 22.611], [-3.713, 5.086, 22.611], [-2.475, 5.936, 24.631], [0.002, 7.636, 24.631], [-4.952, 4.236, 24.631], [0.002, 5.086, 24.631], [-4.952, 6.786, 24.631], [-2.475, 3.386, 24.631]]}, "work_of_adhesion_is_capped": "The calculated work to part is larger than the metal's own work of cohesion, so the work of adhesion is the latter. The work to part is the interface's, and a margin of under about 0.1 J/m² doesn't settle which would break first.", "run_times": ["search of a film's placings with PET-MAD (56 atoms): 47 s on 16 vCPUs (AMD EPYC).", "r²SCAN+rVV10 relaxation of a slab, 5 runs (24 to 56 atoms): 41 to 84 s each on 16 vCPUs (AMD EPYC, Intel Xeon)."]}